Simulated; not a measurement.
{"formula": "Al2WO6", "space_group": "P4_2/mnm", "property": "lattice thermal conductivity", "of": {"temperature_K": 300}, "method": {"name": "the phonons' Boltzmann equation with three-phonon, four-phonon and isotope scattering, and wave-like tunnelling between branches, on forces from r²SCAN", "program": "The DFT code, phono3py 4.13 and FourPhonon 1.3, with our own scripts for the force constants", "known_error": "In our test of r²SCAN near 300 K on 44 crystals that are bonded in three dimensions, it lay typically 13% above single crystals' measured values and 50% above polycrystals', and one in ten was off by a factor of 2."}, "notes": ["The crystal is taken as perfectly ordered, and any mixing of its elements on one kind of site, as in a solid solution, would usually lower the conductivity, and greatly if their masses differ widely.", "The conductivity is a mean over directions, for the perfect lattice as it is at 0 K, whether or not that survives to this temperature.", "The force constants were fitted to the forces in 66 randomly displaced supercells, with Born charges found by perturbation theory with r²SCAN.", "The strongest bonds set the cubic forces' share, which says little of a loosely held atom.", "The carriers' medians are weighted by the heat that each mode carries, and that of the free path needn't be the product of the other two. These medians follow whichever modes still carry the heat, so more scattering can raise them.", "Branches are counted from the lowest at each wavevector.", "The phonons' mesh has 405 wavevectors, and a listed mode's share of the heat is that of all its equivalent wavevectors together. The modes nearest Γ also stand for the longer waves that the mesh misses, so their shares, and those of the lowest frequencies, depend on the mesh.", "Tunnelling between branches is in the conductivity, and is left out of the shares of the heat and of the medians.", "The grains' walls are taken to scatter every phonon. The values by axis within one grain have the bulk crystal's tunnelling.", "Wavevectors q are in the reciprocal axes of the conventional cell.", "The values leave out spin–orbit coupling.", "The remaining notes are on the crystal's structure and ground state.", "The gap in r²SCAN is typically 20 to 30% too narrow, by our tests."], "structure": {"cell": {"a": 4.486, "c": 8.604}, "sites": [["Al", "4e", 0, 0, 0.3359], ["W", "2a", 0, 0, 0], ["O", "4f", 0.3048, 0.3048, 0], ["O", "8j", 0.3017, 0.3017, 0.3338]], "relaxed_in": "r²SCAN", "starting_structure": "a calculated one from the Alexandria database"}, "values": {"conductivity_W_per_m_K": 14, "conductivity_by_axis_W_per_m_K": {"a": 15, "b": 15, "c": 12}, "isotopically_pure_conductivity_W_per_m_K": 14, "conductivity_in_100_nm_grains_W_per_m_K": 8.2, "conductivity_by_axis_within_one_100_nm_grain_W_per_m_K": {"a": 8.7, "b": 8.7, "c": 7.1}, "frequency_below_which_heat_is_carried_in_100_nm_grains_cm-1": {"50%": 118, "90%": 348}, "percent_of_heat_by_the_lowest_three_branches_in_100_nm_grains": 51, "lattice_thermal_diffusivity_mm2_per_s": 4.7, "isochoric_heat_capacity_MJ_per_m3_K": 2.93, "heat_carriers": {"median_free_path_nm": 63, "median_speed_km_per_s": 3.8, "median_lifetime_ps": 14, "percent_of_heat_capacity_that_carries_half_the_heat": 0.69}, "frequency_below_which_heat_is_carried_cm-1": {"50%": 81, "90%": 289}, "percent_of_heat_by_frequency_cm-1": {"0 to 50": 16, "50 to 100": 44, "100 to 150": 19, "150 to 200": 5, "200 to 250": 4, "250 to 300": 3, "300 to 350": 4, "350 to 400": 2, "over 400": 3}, "percent_of_heat_by_branch": {"1": 33, "2": 17, "3": 19, "4": 5, "5": 8, "6": 3, "7 to 54": 16}, "modes_that_carry_the_most_heat": [{"branch": 1, "at": "q = (1/9, 1/9, 0)", "equivalent_wavevectors": 4, "frequency_cm-1": 40, "speed_km_per_s": 3.4, "lifetime_ps": 220, "percent_of_heat": 6.9}, {"branch": 3, "at": "q = (1/9, 0, 0)", "equivalent_wavevectors": 4, "frequency_cm-1": 59, "speed_km_per_s": 6.9, "lifetime_ps": 36, "percent_of_heat": 5.8}, {"branch": 3, "at": "q = (0, 0, 1/5)", "equivalent_wavevectors": 2, "frequency_cm-1": 70, "speed_km_per_s": 8.7, "lifetime_ps": 42, "percent_of_heat": 4.9}, {"branch": 1, "at": "q = (1/9, 0, 1/5)", "equivalent_wavevectors": 8, "frequency_cm-1": 51, "speed_km_per_s": 4.3, "lifetime_ps": 40, "percent_of_heat": 4.2}, {"branch": 1, "at": "q = (1/9, 0, 0)", "equivalent_wavevectors": 4, "frequency_cm-1": 39, "speed_km_per_s": 4.6, "lifetime_ps": 52, "percent_of_heat": 3.6}, {"branch": 3, "at": "q = (1/9, 0, 1/5)", "equivalent_wavevectors": 8, "frequency_cm-1": 90, "speed_km_per_s": 6.7, "lifetime_ps": 14, "percent_of_heat": 3.5}, {"branch": 1, "at": "q = (2/9, 1/9, 0)", "equivalent_wavevectors": 8, "frequency_cm-1": 76, "speed_km_per_s": 5.5, "lifetime_ps": 22, "percent_of_heat": 2.9}, {"branch": 1, "at": "q = (2/9, 1/9, 1/5)", "equivalent_wavevectors": 16, "frequency_cm-1": 79, "speed_km_per_s": 4.1, "lifetime_ps": 20, "percent_of_heat": 2.8}], "heat_capacity_weighted_anharmonic_linewidth_percent_of_frequency": 1.5, "cubic_forces_at_classical_thermal_displacements_percent_of_harmonic": 13, "four_phonon_percent_of_heat_carrying_phonons_scattering": 3, "tunnelling_percent_of_conductivity": 4}, "ground_state": {"method": "r²SCAN", "program": "dft", "energy_above_hull_meV_per_atom": 13, "magnetic_order": "none"}, "notes_on_the_results": {"notes": ["The conductivity would be 3% higher without four-phonon scattering, and unchanged in the relaxation-time approximation.", "Our own correction for the longest sound waves, which phono3py's mesh samples poorly, gives 16% of the conductivity.", "Tunnelling isn't calculated again for the mean values without four-phonon scattering, with one isotope of each element and in grains, but is held at 0.58 W/(m K).", "By the fitted force constants, the lowest optical mode at Γ is 91 cm⁻¹, moving the atoms mostly perpendicular to c, with 83% of its kinetic energy on W and 12% on Al; and the lowest mode of the waves that double the cell, at Z, is 71 cm⁻¹, moving the atoms mostly perpendicular to c, with 72% of its kinetic energy on W, 15% on O and 13% on Al.", "A separate calculation of its harmonic spectrum, by frozen waves, found no imaginary mode at its own wavevectors."]}, "run_times": {"this_property": ["Drawing of randomly displaced supercells: 2 s on 4 vCPUs (Intel Xeon).", "r²SCAN single point, 20 runs: from 14 s to 27 s (both of those: 72 atoms, 4 k-points) on 4 vCPUs (AMD EPYC), summing to 6.3 min.", "r²SCAN single point, 50 runs: from 7 s (72 atoms, 6 k-points) to 21 s (90 atoms, 2×2×2 k-mesh) on 16 vCPUs, summing to 11 min.", "r²SCAN DFPT permittivity and Born charges with their ground state (18 atoms, 100 k-points, further k-points of its own for the field's response): 19 s on 16 vCPUs (AMD EPYC).", "phono3py and FourPhonon, phonon Boltzmann transport with three-phonon scattering and randomly sampled four-phonon processes, after a fit of force constants to given forces (18 atoms, 405 three-phonon q-points): 3.1 min on 16 vCPUs (AMD EPYC).", "Together these used 4.3 vCPU-hours."]}}